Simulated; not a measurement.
{"formula": "RhGe2Te2Se2", "space_group": "C2/m", "property": "optical response and colour of a metal", "method": {"name": "r²SCAN+rVV10", "program": "dft", "known_error": "In our tests on 21 metals, its reflectance near 633 nm missed the measured one by 4 percentage points in the median, but by 19 to 28 in copper, TiN and AuAl₂, and in an earlier test by 38 in VN."}, "notes": ["The spectrum is that of independent particles, without local fields or spin–orbit coupling. The free electrons' damping isn't calculated, but taken as 0.1 eV. The transitions between bands are smeared by 0.1 eV, and their lifetimes, which would smooth peaks and dips, are left out.", "A reflectance is a flat surface's at normal incidence, and the colour is that of its mirror reflection in daylight. They and ε are means over polarisations. The film is free-standing and has that mean ε, and the sunlight is AM1.5G. The sphere is far smaller than the wavelength, and a value for a range is a mean over photon energy.", "Local fields would change ε most for light polarised perpendicular to its layers.", "The lowest plasmon is taken as the first energy at which ε₁ rises through zero with an ε₂ under 2, or under 5 if that zero is sharp. The strongest peak of energy loss can lie far higher. Over 8 eV ε₁ often grazes zero, so the plasmon can be many eV wide, and another zero could have counted. Its energy hasn't been tested against measurement."], "values": {"unscreened_plasma_energy_of_free_electrons_eV": 2.74, "least_unscreened_plasma_energy_over_polarisations_eV": 2.33, "polarisation_of_plasmon_and_onset": "in the direction in which the crystal conducts best", "lowest_plasmon_eV": 18.44, "interband_onset_eV": null, "reflectance_percent": {"450 nm": 42, "550 nm": 44, "633 nm": 47, "650 nm": 46}, "permittivity_at_633_nm": {"ε1": 11, "ε2": 21}, "interband_ε2": {"0.5 eV": 29, "0.75 eV": 18, "1 eV": 8.2, "1.25 eV": 4.8, "1.5 eV": 7.4, "2 eV": 21, "3 eV": 11, "5 eV": 10}, "colour_CIELAB": {"L*": 73, "a*": 2, "b*": 4, "C*": 5}, "sunlight_absorbed_by_an_opaque_piece_percent": 57, "daylight_through_a_10_nm_film_percent": 30, "width_of_hyperbolic_range_eV": 0.0, "absorption_of_a_small_sphere_in_water_um2_per_um3": {"400 to 700 nm": 12, "700 to 1350 nm": 6.1}, "mean_interband_ε2_from_800_to_2500_nm": 12}, "structure": {"cell": {"a": 11.431, "b": 3.797, "c": 8.654, "beta": 116.2}, "sites": [["Rh", "2a", 0, 0, 0], ["Ge", "4i", 0.2341, 0, 0.1931], ["Te", "4i", 0.4662, 0, 0.1862], ["Se", "4i", 0.1856, 0, 0.6049]], "relaxed_in": "r²SCAN+rVV10", "starting_structure": "a calculated one from the Alexandria database"}, "ground_state": {"method": "r²SCAN+rVV10", "program": "dft", "energy_above_hull_meV_per_atom": 84, "magnetic_order": "none"}, "notes_on_the_results": {"notes": ["The free electrons' plasma energy is 2.74 eV (3.3 along b, 2.5 at 15° from c and 2.3 at 12° from a). The plasmon is given for light polarised in the direction in which the crystal conducts best. That polarisation's ε₁ first rises through zero at 1.13 eV, but with an ε₂ of 6.3 that is too damped to count as a plasmon. The lowest zero that is sharp, or has little loss, is the plasmon at 18.44 eV.", "Up to 8 eV, the mean ε₂ of the transitions between bands has a local peak of 21 at 2.0 eV. For light polarised in the direction in which the crystal conducts best, the ε₂ of the transitions between bands is already over 1 at 0.3 eV, the lowest energy that is looked at, so no onset is given. A clear window, in which it stays under 1 just above the plasmon, is looked for only where the plasmon lies under 5 eV.", "At 633 nm, by axis, ε is 9.1 + 35i nearly perpendicular to the bc plane, 9.5 + 15i at 6° from c and 14 + 14i along b. Depending on the polarisation, the reflectance runs from 36 to 62%, a contrast of 25 points by the unrounded values.", "Between 0.5 and 5 eV, a small sphere of it in water absorbs with its most prominent peak at 1.11 eV, where its cross-section for each volume is 11 μm² per μm³ and ε is −0.59 + 6.4i for the polarisation that absorbs most. By 5 eV that cross-section has risen further, to 44. The sphere's plasmon needs ε₁ near −3.5 and a small ε₂.", "From 4.12 eV to 5.96 eV, ε₁ is negative for one polarisation and positive for another, and that is the widest of several such stretches. But to count as hyperbolic it has to be larger in size than ε₂ in both, and no such range is 0.05 eV wide. Within that stretch it comes nearest at 5.44 eV, where ε is −3.3 + 8.3i at 9° from a and 4.0 + 10i nearly perpendicular to the ab plane."]}, "run_times": {"this_property": ["r²SCAN+rVV10 single point with independent-particle optics (7 atoms, 400 k-points, 108 bands, k·p interpolation between the k-points): 37 s on 16 vCPUs (AMD EPYC)."]}}